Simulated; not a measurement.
{"formula": "C9H3N3", "space_group": "P2_1", "property": "relaxed structure and formation energy", "method": {"name": "r²SCAN+rVV10", "program": "dft", "known_error": "On molecular and organic crystals with hydrogen in our tests, none with a Hubbard U, it put 14 formation energies 0.1 eV per atom below their measured enthalpies, and made volumes 5% too small, on average. Its competing phases and elements may have used any of our builds. Put on one zero, their energies agreed within 0.13 meV per atom in nine of ten, but about one magnetic run in fifty ended in another state."}, "notes": ["A learned potential took the relaxation's first steps, and DFT finished it. No distortion of lower symmetry was looked for, except any that an order of spins or orbitals brings, so the crystal may be unstable against one.", "The hull is built from a list of measured and predicted phases of these elements, in the same method. Most of those were relaxed by a learned potential and then loosely by DFT, which in a few left the potential's cell as it was.", "The formation energy leaves out zero-point energy, which matters with so much hydrogen.", "The cohesive energy is relative to free atoms, and not to free molecules.", "An organic compound can lie far above the hull and still keep, since its bonds change only over high barriers.", "A label such as C1 counts that element's sites, in the structure's order.", "The formation energy is relative to graphite, H₂ molecules and N₂ molecules.", "Our list of phases has no other structure of this formula, so none was compared.", "In a crystal of molecules, the gap in r²SCAN+rVV10 was typically 35 to 45% narrower than by G₀W₀ in our tests."], "values": {"formation_energy_eV_per_atom": 0.27, "energy_above_hull_meV_per_atom": 385, "cohesive_energy_eV_per_atom": 5.78, "band_gap_eV": 3.76, "gap_is_direct": false, "least_direct_gap_eV": 3.77, "density_g_per_cm3": 1.33, "volume_Å3_per_atom": 12.77, "magnetic_order": "none", "dimensions_of_bonding": 0, "is_polar": true, "nearest_neighbours_Å": {"C–H": 1.08, "C–N": 1.15, "C–C": 1.4}, "neighbours": {"C1, C2 and C7": "1 H at 1.08 Å and 2 C at 1.40 Å (C–C–C 119°)", "C3, C4 and C6": "3 C at 1.40 to 1.43 Å", "C5, C8 and C9": "1 N at 1.15 to 1.16 Å and 1 C at 1.42 to 1.43 Å (N–C–C 178 to 179°)", "H1, H2 and H3": "1 C at 1.08 Å", "N1, N2 and N3": "1 C at 1.15 to 1.16 Å"}, "lowest_mixture_of_other_formulas": [{"formula": "C3H6N6", "space_group": "P2_1/c", "share_of_atoms": 0.5, "formation_energy_eV_per_atom": -0.23}, {"formula": "C", "share_of_atoms": 0.5}], "energy_above_that_mixture_meV_per_atom": 385}, "measured": ["Measured at 173 K: a = 3.840 Å, b = 7.745 Å, c = 13.585 Å and β = 93.79° (Yuan et al., The Journal of Physical Chemistry C, 2020; COD 1557858). The relaxed volume is 4.9% smaller. In the measured cell, the relaxed fractional coordinates put every atom but H within 0.14 Å of its measured place, and every H within 0.21 Å. A measured place of H is often rough, above all where it was found with X-rays, which hardly see H and put it too near the atom that it is bonded to.", "Measured: volume 13.44 Å³/atom (173 K, diffraction).", "Measured: volume 13.63 Å³/atom (293 K, diffraction)."], "structure": {"cell": {"a": 3.793, "b": 7.683, "c": 13.15, "beta": 90.04}, "sites": [["C", "2a", 0.0307, 0, 0.339], ["C", "2a", 0.0795, 0.7221, 0.2515], ["C", "2a", 0.0957, 0.2936, 0.832], ["C", "2a", 0.1407, 0.8267, 0.3365], ["C", "2a", 0.1718, 0.1879, 0.9182], ["C", "2a", 0.1441, 0.5682, 0.7456], ["C", "2a", 0.208, 0.4666, 0.8316], ["C", "2a", 0.2716, 0.7425, 0.7438], ["C", "2a", 0.3164, 0.7539, 0.4223], ["H", "2a", 0.0823, 0.0798, 0.405], ["H", "2a", 0.1687, 0.5885, 0.2505], ["H", "2a", 0.348, 0.5199, 0.8963], ["N", "2a", 0.2422, 0.1026, 0.9877], ["N", "2a", 0.3859, 0.8819, 0.7432], ["N", "2a", 0.4601, 0.6936, 0.4914]], "relaxed_in": "r²SCAN+rVV10", "before_relaxation": {"source": "a measured one from the Crystallography Open Database", "space_group": "P2_1", "cell": {"a": 3.84, "b": 7.745, "c": 13.585, "beta": 93.79}, "sites": [["C", "2a", 0.0162, 0, 0.3375], ["C", "2a", 0.0785, 0.7297, 0.2516], ["C", "2a", 0.0942, 0.3008, 0.8316], ["C", "2a", 0.1322, 0.8307, 0.3359], ["C", "2a", 0.157, 0.1972, 0.9194], ["C", "2a", 0.1567, 0.5688, 0.7466], ["C", "2a", 0.2126, 0.4708, 0.8317], ["C", "2a", 0.286, 0.7444, 0.746], ["C", "2a", 0.3116, 0.7566, 0.4228], ["H", "2a", 0.0544, 0.0682, 0.3953], ["H", "2a", 0.1588, 0.6137, 0.2511], ["H", "2a", 0.3298, 0.5189, 0.8891], ["N", "2a", 0.2114, 0.1152, 0.9888], ["N", "2a", 0.3976, 0.8809, 0.746], ["N", "2a", 0.4552, 0.6973, 0.4909]]}}, "notes_on_the_results": {"notes": ["The strongest bonds, judged by their lengths, form separate C₉H₃N₃ groups, and the shortest contact between those is H–N at 2.27 Å. Between atoms other than H it is C–N at 3.11 Å.", "No moments survive from a start with parallel spins.", "The band gap is indirect, from Γ to the zone-boundary point k = (0.5, 0, 0). The least direct gap lies at the zone-boundary point k = (0.5, 0, 0). Here k is in the reciprocal axes of the conventional cell."]}, "run_times": {"relaxation_and_ground_state": ["The learned potential PET-MAD, first guess at the structure, which DFT may not use (30 atoms): 66 s on 4 vCPUs (AMD EPYC).", "r²SCAN+rVV10 single point (30 atoms, 24 k-points, spin-polarised): 12 s on 16 vCPUs (AMD EPYC).", "r²SCAN+rVV10 relaxation, 3 runs (30 atoms): from 8 s (24 k-points, 2 steps) to 16 s (112 k-points, 2 steps) on 16 vCPUs (AMD EPYC), summing to 40 s.", "r²SCAN+rVV10 single point with band energies, 2 runs (30 atoms, 24 k-points): 7 s (bands at 10 k-points) and 11 s (bands at 47 k-points) on 16 vCPUs (AMD EPYC).", "Together these used 23 vCPU-minutes."]}}